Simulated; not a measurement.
{"material": "amorphous Al₂O₃", "defect": "interstitial O", "method": "These results are calculated by density functional theory, in the hybrid HSE06 unless a key names another functional. The film is modelled by 6 periodic cells, with no surface, which were chosen from 8 for a low energy and a wide gap. First the learned potential PET-MAD-S 1.6 quenched them from the melt at about 60 K/ps, with springs to keep hot anions from pairing. r²SCAN then aged each by keeping whichever of over 100 local disturbances lowered it, and r²SCAN+rVV10 relaxed it to zero stress. Plain r²SCAN then relaxed its atoms once more. Each site is a random hollow of a cell. The film only relaxes about the defect, and isn't melted or annealed with it. The search can move the defect by a bond or more, and to another place at each charge. Our plane-wave PAW DFT code relaxed each charge at fixed volume and spin, first in r²SCAN (500 eV) from distorted starts and from the neighbouring charges' structures, and then in HSE06 (450 eV) from the best of those, at the k-point (¼, ¼, ¼), with Γ too for the band edges. Spin–orbit coupling and zero-point motion are left out. Charged cells have Kumagai and Oba's correction, and vertical levels that of Gake et al., both in our own code, with the film's dielectric constants from perturbation theory in r²SCAN, at Γ in one to three of its cells.", "known_error": "In our tests, mostly on vacancies, H and main-group guests in oxides and nitrides, a site's thermodynamic level in HSE06 moved by 0.05 eV in VASP at the same structures (root mean square), by 0.2 in a cell four times as large, and by 0.2 with 60% more starts, which moved a mean of six sites by 0.1. Most hardly moved, and a few by 1 eV or more. Those starts moved HSE06's vertical levels by 0.4 eV, and formation energies in both HSE06 and r²SCAN by 0.2, apart from two sites in Si₃N₄. Where we compared them, HSE06's gaps of such cells lay from about 1.5 eV under measured ones (SiO₂ and AlN) to about 1 over (Nb₂O₅), so whether a level near an edge is in a real film's gap isn't settled.", "check_against_measurements": "In HSE06, eleven vertical levels in amorphous oxides were 0.9 eV from measured absorption, photoemission and detrapping energies (root mean square), which misses our bar of 0.6, though an absorption also has the attraction that these leave out. The error in a change was 1.2 eV, against 2.1 for predicting none. HSE06's thermodynamic levels in two silicate glasses failed against redox potentials in melts: under 80% of pairs were in order, and changes were worse than predicting none. A melt compensates each charge and these cells don't, and the errors follow the defect's charge, by about 1 eV for each unit.", "definitions": "A level is the Fermi level at which two relaxed charges are equal in energy, whatever barrier lies between them. A vertical level keeps the atoms of its first charge, and has no attraction between electron and hole. Each method's edges are its own highest filled and lowest empty levels of the same cell with nothing added. They can be tail states, and they and the film's own traps can lie on the miscoordinated atoms that a fast quench leaves. U is the level at which a charge gains an electron less that at which it loses one. It is given only at sites where every carrier is on or beside the defect, so its mean needn't be the difference of the mean levels. A carrier counts as spread if under about half of it lies in a sphere of 15 atoms' volume. So small a cell can't hold a shallow, hydrogen-like state. A state with no unpaired electron is spin-restricted. Each method has its own state of each charge, which is the lowest that it found, except that one with a spread carrier has to be 0.7 eV lower to count, and one with a carrier trapped elsewhere 0.5 eV. Charges that weren't tried can be lower, as the film itself can trap further carriers. A bond is any contact within 0.45 Å of the covalent radii's sum that no third atom bridges at over 80°. Formation energies have the Fermi level at the method's own valence edge, and exchange atoms with O₂ molecules. They leave out what the glass itself gained, where undoing the defect shows a gain. An atom's spin or share is that in its Voronoi cell.", "charges_tried": ["+1", "0", "−1", "−2"], "site": "3 of 6", "place_angstrom": [7.67, 6.12, 7.41], "the_host_cells_atoms_by_number_of_bonds_in_r2scan": {"Al": {"4": 24, "5": 19, "6": 1}, "O": {"2": 4, "3": 59, "4": 3}}, "structure_before_relaxing_made_from_the_r2scan_host": {"lattice_angstrom": [[10.36, -0.039, 0.271], [-0.034, 10.699, -0.003], [0.277, 0.0, 10.578]], "positions_angstrom": {"Al1": [6.64, 3.49, 2.89], "Al2": [4.87, 0.6, 7.61], "Al3": [2.27, 4.06, 1.76], "Al4": [3.29, 3.56, 9.6], "Al5": [0.26, 8.84, 6.88], "Al6": [3.86, 2.22, 3.16], "Al7": [3.17, 7.87, 3.93], "Al8": [5.97, -0.2, 2.23], "Al9": [10.06, 8.43, 10.14], "Al10": [8.07, 2.17, 9.55], "Al11": [4.71, -0.04, 4.65], "Al12": [8.14, 10.13, 8.16], "Al13": [0.46, 6.26, 5.13], "Al14": [3.46, 5.35, 4.43], "Al15": [5.37, 5.02, 0.51], "Al16": [1.55, 4.8, 7.58], "Al17": [7.13, 4.72, 5.48], "Al18": [10.1, 0.79, 10.67], "Al19": [1.89, 7.46, 0.78], "Al20": [8.29, 7.27, 4.02], "Al21": [7.85, 9.95, 4.78], "Al22": [5.95, 6.98, 3.01], "Al23": [2.87, 0.37, 9.79], "Al24": [0.23, 5.87, 2.11], "Al25": [1.54, 1.74, 7.71], "Al26": [4.91, 2.13, 0.48], "Al27": [2.73, 7.64, 8.69], "Al28": [7.89, 6.03, 0.9], "Al29": [6.01, 8.45, 6.64], "Al30": [8.56, 1.35, 2.71], "Al31": [9.77, 3.57, 4.16], "Al32": [2.48, 9.98, 6.29], "Al33": [5.62, 10.11, 9.77], "Al34": [0.95, 1.42, 2.79], "Al35": [4.57, 7.96, 0.97], "Al36": [2.71, 10.08, 2.18], "Al37": [9.54, 3.67, 7.27], "Al38": [4.51, 5.61, 7.4], "Al39": [10.14, 9.27, 2.44], "Al40": [4.81, 3.06, 5.75], "Al41": [7.15, 7.49, 9.43], "Al42": [9.93, 0.85, 5.75], "Al43": [10.46, 4.06, 10.46], "Al44": [6.22, 3.58, 8.28], "O45": [9.73, 6.1, 3.99], "O46": [8.01, 3.18, 8.09], "O47": [0.76, 10.31, 5.93], "O48": [9.71, 9.16, 8.56], "O49": [5.12, 10.07, 6.33], "O50": [7.03, 6.0, 4.34], "O51": [5.39, 2.39, 2.24], "O52": [5.5, 8.72, 2.36], "O53": [8.98, 8.91, 3.73], "O54": [2.1, 6.56, 4.51], "O55": [1.24, 0.91, 9.28], "O56": [1.8, 3.81, 10.6], "O57": [6.08, 3.57, 4.6], "O58": [1.96, 5.85, 1.54], "O59": [8.75, 4.0, 5.64], "O60": [3.99, 3.88, 0.65], "O61": [2.33, 10.07, 0.54], "O62": [8.89, 0.64, 4.27], "O63": [9.52, 5.29, 1.0], "O64": [4.83, 7.33, 7.3], "O65": [8.72, 0.54, 9.47], "O66": [9.81, 9.76, 0.74], "O67": [3.24, 9.4, 4.8], "O68": [7.5, 0.5, 1.72], "O69": [6.82, 5.84, 10.0], "O70": [4.52, 6.76, 4.11], "O71": [0.61, 4.18, 2.72], "O72": [6.48, 0.24, 8.48], "O73": [6.27, 4.9, 6.99], "O74": [6.35, -0.06, 4.04], "O75": [3.4, 4.04, 3.31], "O76": [10.36, 2.04, 7.15], "O77": [5.26, 6.37, 12.15], "O78": [8.5, 10.51, 6.46], "O79": [2.94, 0.8, 7.09], "O80": [3.82, 1.87, 9.85], "O81": [7.62, 7.09, 2.31], "O82": [2.41, 2.12, 2.14], "O83": [4.13, 1.72, 4.85], "O84": [1.13, 10.33, 2.92], "O85": [2.72, 6.01, 7.96], "O86": [10.08, 7.45, 6.29], "O87": [6.79, 4.61, 1.56], "O88": [3.88, 4.59, 5.97], "O89": [6.04, 8.53, 10.32], "O90": [5.19, 0.34, 0.63], "O91": [4.09, 0.24, 2.92], "O92": [7.08, 8.35, 5.21], "O93": [0.41, 2.14, 4.32], "O94": [2.04, 8.68, 7.39], "O95": [2.98, 8.29, 2.2], "O96": [10.09, 1.34, 1.84], "O97": [8.33, 3.04, 3.17], "O98": [6.45, 2.78, 9.97], "O99": [4.09, 10.17, 8.88], "O100": [7.21, 8.49, 7.98], "O101": [10.36, 4.52, 8.72], "O102": [8.67, 7.4, 10.3], "O103": [3.35, 7.56, -0.3], "O104": [0.7, 4.76, 6.04], "O105": [5.34, 2.32, 7.24], "O106": [2.33, 3.29, 8.04], "O107": [1.25, 7.65, 9.76], "O108": [4.68, 4.48, 8.83], "O109": [9.48, 2.62, 10.47], "O110": [10.73, 7.66, 2.03], "O111": [7.67, 6.12, 7.41]}}, "gap_in_hse06_ev": 5.53, "gap_in_r2scan_ev": 4.41, "levels": [{"charges": "+1/0", "above_valence_edge_in_hse06_ev": 0.06, "below_conduction_edge_in_hse06_ev": 5.47, "above_valence_edge_in_r2scan_ev": -0.42}, {"charges": "0/−1", "above_valence_edge_in_hse06_ev": 2.11, "below_conduction_edge_in_hse06_ev": 3.41, "above_valence_edge_in_r2scan_ev": 1.23}, {"charges": "−1/−2", "above_valence_edge_in_hse06_ev": 1.81, "below_conduction_edge_in_hse06_ev": 3.71, "above_valence_edge_in_r2scan_ev": 0.77}, {"charges": "0/−2", "above_valence_edge_in_hse06_ev": 1.96, "below_conduction_edge_in_hse06_ev": 3.56, "above_valence_edge_in_r2scan_ev": 1.0}], "vertical_levels": [{"from_charge": "+1", "to_charge": "0", "above_valence_edge_in_hse06_ev": 2.15, "below_conduction_edge_in_hse06_ev": 3.38}, {"from_charge": "−1", "to_charge": "−2", "above_valence_edge_in_hse06_ev": 3.83, "below_conduction_edge_in_hse06_ev": 1.69}], "u_by_charge_in_hse06_ev": {"0": 2.05, "−1": -0.3}, "states_in_hse06": [{"charge": "+1", "unpaired_electrons": 1, "carriers": "on or beside the defect", "lowest_of_the_charges_tried_at_fermi_levels": "below 0.06 eV", "formation_energy_in_hse06_ev": 0.5, "formation_energy_in_r2scan_ev": 0.95, "correction_included_in_hse06_ev": 0.33, "bonds_of_the_added_O": "Al at 1.75, Al at 1.83, Al at 1.83 Å", "O_atoms_that_moved_over_1.2_angstrom_and_may_have_moved_the_defect": 1, "new_bonds_between_anions": ["O50–O81 at 1.47 Å"], "atoms_with_most_spin": [{"atom": "O92", "spin": 0.56, "from_the_added_atom_angstrom": 2.4, "bonds": "Al at 1.78, Al at 1.82 Å"}, {"atom": "O74", "spin": 0.34, "from_the_added_atom_angstrom": 4.6, "bonds": "Al at 1.78, Al at 1.82, Al at 1.97 Å"}], "other_minima": [{"uncorrected_energy_over_this_in_hse06_ev": -0.23, "unpaired_electrons": 1, "carriers": "some trapped elsewhere in the film"}, {"uncorrected_energy_over_this_in_hse06_ev": 0.17, "unpaired_electrons": 1, "carriers": "some trapped elsewhere in the film"}], "unpaired_electrons_tried_in_either_method": [1, 3], "starts": {"HSE06": 3, "r²SCAN": 29}, "largest_force_ev_per_angstrom": 0.042, "relaxed_positions_of_atoms_that_moved_over_0.15_angstrom": {"Al2": [4.72, 0.6, 7.59], "Al13": [0.65, 6.22, 5.15], "Al14": [3.63, 5.35, 4.42], "Al17": [7.26, 4.81, 5.65], "Al20": [8.74, 7.27, 4.62], "Al22": [5.9, 7.21, 2.81], "Al28": [7.9, 5.88, 0.71], "Al29": [6.43, 7.72, 6.59], "Al32": [2.67, 9.99, 6.29], "Al35": [4.48, 8.05, 0.85], "Al36": [2.71, 10.02, 2.37], "Al38": [4.42, 5.49, 7.46], "Al40": [5.0, 3.21, 5.81], "O45": [9.86, 5.94, 4.07], "O49": [4.56, 10.16, 6.27], "O50": [7.44, 6.53, 3.41], "O52": [5.48, 8.83, 2.23], "O54": [2.26, 6.53, 4.55], "O57": [6.15, 3.99, 4.5], "O61": [2.44, 10.07, 0.68], "O64": [5.01, 7.1, 7.29], "O67": [3.1, 9.44, 4.53], "O70": [4.67, 6.79, 4.06], "O72": [6.46, 0.11, 8.31], "O73": [6.11, 4.58, 6.93], "O77": [5.29, 6.48, 12.01], "O78": [8.63, 10.4, 6.44], "O81": [7.69, 7.09, 2.07], "O83": [4.33, 1.89, 4.82], "O86": [10.12, 7.58, 5.97], "O92": [6.73, 8.67, 5.12], "O100": [7.37, 8.35, 7.94], "O111": [7.59, 6.52, 5.82]}}, {"charge": "0", "unpaired_electrons": 0, "carriers": "on or beside the defect", "lowest_of_the_charges_tried_at_fermi_levels": "above 0.06 eV and below 1.96 eV", "formation_energy_in_hse06_ev": 0.55, "formation_energy_in_r2scan_ev": 0.53, "bonds_of_the_added_O": "Al at 1.71, Al at 1.82, Al at 1.87 Å", "O_atoms_that_moved_over_1.2_angstrom_and_may_have_moved_the_defect": 1, "new_bonds_between_anions": ["O50–O81 at 1.47 Å"], "other_minima": [{"uncorrected_energy_over_this_in_hse06_ev": 0.18, "unpaired_electrons": 0, "carriers": "some trapped elsewhere in the film"}], "unpaired_electrons_tried_in_either_method": [0, 2], "starts": {"HSE06": 3, "r²SCAN": 40}, "largest_force_ev_per_angstrom": 0.015, "relaxed_positions_of_atoms_that_moved_over_0.15_angstrom": {"Al2": [4.73, 0.56, 7.58], "Al5": [0.31, 8.95, 6.77], "Al11": [4.7, 0.11, 4.6], "Al17": [7.29, 4.68, 5.65], "Al20": [8.55, 7.4, 4.69], "Al22": [5.85, 7.22, 2.83], "Al28": [7.89, 5.88, 0.75], "Al29": [6.62, 7.59, 6.63], "Al32": [2.67, 10.01, 6.24], "Al35": [4.45, 8.07, 0.87], "Al36": [2.72, 10.0, 2.39], "Al40": [4.99, 3.21, 5.82], "Al44": [6.16, 3.42, 8.32], "O49": [4.56, 10.17, 6.22], "O50": [7.35, 6.48, 3.46], "O52": [5.46, 8.85, 2.25], "O57": [6.15, 3.93, 4.5], "O59": [8.81, 3.79, 5.65], "O61": [2.5, 10.06, 0.68], "O64": [5.13, 7.05, 7.29], "O67": [3.07, 9.44, 4.5], "O72": [6.45, 0.08, 8.3], "O73": [6.08, 4.49, 6.9], "O77": [5.26, 6.49, 12.02], "O81": [7.64, 7.06, 2.13], "O83": [4.29, 1.91, 4.82], "O86": [10.09, 7.65, 6.0], "O92": [7.1, 8.52, 5.26], "O100": [7.42, 8.34, 8.01], "O104": [0.63, 4.86, 6.16], "O111": [7.71, 6.31, 5.96]}}, {"charge": "−1", "unpaired_electrons": 1, "carriers": "on or beside the defect", "formation_energy_in_hse06_ev": 2.67, "formation_energy_in_r2scan_ev": 1.76, "correction_included_in_hse06_ev": 0.08, "bonds_of_the_added_O": "Al at 1.76, Al at 1.80, Al at 1.89 Å", "O_atoms_that_moved_over_1.2_angstrom_and_may_have_moved_the_defect": 1, "atoms_with_most_spin": [{"atom": "O50", "spin": 0.57, "from_the_added_atom_angstrom": 2.6, "bonds": "Al at 1.87, Al at 1.92, Al at 2.00 Å"}, {"atom": "O81", "spin": 0.28, "from_the_added_atom_angstrom": 3.2, "bonds": "Al at 1.80, Al at 1.81, Al at 2.02 Å"}, {"atom": "O57", "spin": 0.17, "from_the_added_atom_angstrom": 3.6, "bonds": "Al at 1.79, Al at 1.85, Al at 1.87 Å"}], "other_minima": [{"uncorrected_energy_over_this_in_hse06_ev": 0.19, "unpaired_electrons": 1}], "unpaired_electrons_tried_in_either_method": [1], "starts": {"HSE06": 2, "r²SCAN": 28}, "largest_force_ev_per_angstrom": 0.034, "relaxed_positions_of_atoms_that_moved_over_0.15_angstrom": {"Al1": [6.68, 3.69, 2.83], "Al5": [0.26, 8.99, 6.82], "Al15": [5.43, 5.03, 0.36], "Al20": [8.53, 7.38, 4.51], "Al24": [0.34, 5.89, 2.23], "Al25": [1.41, 1.73, 7.81], "Al28": [8.04, 6.01, 1.2], "Al29": [6.66, 7.5, 6.55], "Al32": [2.66, 10.03, 6.34], "Al38": [4.45, 5.47, 7.35], "Al41": [7.09, 7.34, 9.45], "O47": [0.86, 10.44, 5.99], "O49": [4.53, 10.19, 6.27], "O50": [6.61, 5.32, 3.73], "O55": [1.13, 0.9, 9.38], "O57": [6.19, 3.34, 4.59], "O59": [8.8, 3.82, 5.59], "O62": [8.77, 0.79, 4.38], "O63": [9.63, 5.29, 1.13], "O64": [5.09, 7.04, 7.1], "O67": [3.05, 9.45, 4.6], "O69": [6.53, 5.72, 9.56], "O72": [6.45, 0.0, 8.33], "O73": [6.06, 4.51, 6.78], "O75": [3.5, 4.13, 3.22], "O77": [5.43, 6.4, 12.04], "O78": [8.62, 10.36, 6.48], "O79": [2.82, 0.82, 7.37], "O81": [7.7, 6.91, 2.74], "O86": [10.12, 7.7, 6.01], "O87": [6.93, 4.59, 1.26], "O97": [8.38, 3.14, 3.05], "O100": [7.41, 8.24, 7.99], "O102": [8.55, 7.28, 10.51], "O104": [0.59, 4.89, 6.2], "O105": [5.32, 2.17, 7.27], "O106": [2.19, 3.29, 8.13], "O108": [4.55, 4.31, 8.71], "O111": [7.79, 6.28, 5.86]}}, {"charge": "−2", "unpaired_electrons": 0, "lowest_of_the_charges_tried_at_fermi_levels": "above 1.96 eV", "formation_energy_in_hse06_ev": 4.48, "formation_energy_in_r2scan_ev": 2.53, "correction_included_in_hse06_ev": 0.6, "bonds_of_the_added_O": "Al at 1.79, Al at 1.79, Al at 1.90 Å", "O_atoms_that_moved_over_1.2_angstrom_and_may_have_moved_the_defect": 1, "unpaired_electrons_tried_in_either_method": [0], "starts": {"HSE06": 2, "r²SCAN": 19}, "largest_force_ev_per_angstrom": 0.015, "relaxed_positions_of_atoms_that_moved_over_0.15_angstrom": {"Al1": [6.61, 3.71, 2.92], "Al5": [0.33, 8.99, 6.89], "Al11": [4.56, 0.02, 4.6], "Al15": [5.45, 5.0, 0.37], "Al17": [7.13, 4.65, 5.35], "Al20": [8.42, 7.34, 4.34], "Al23": [2.8, 0.35, 9.63], "Al24": [0.34, 5.89, 2.23], "Al25": [1.36, 1.75, 7.83], "Al28": [8.04, 6.02, 1.22], "Al29": [6.68, 7.48, 6.52], "Al32": [2.68, 10.05, 6.38], "Al38": [4.46, 5.46, 7.31], "Al40": [4.95, 3.03, 5.8], "Al41": [7.1, 7.3, 9.42], "O47": [0.87, 10.47, 6.05], "O49": [4.52, 10.25, 6.28], "O50": [6.36, 5.28, 3.79], "O55": [1.08, 0.93, 9.39], "O57": [6.28, 3.11, 4.67], "O59": [8.78, 3.85, 5.58], "O62": [8.75, 0.79, 4.39], "O63": [9.63, 5.3, 1.12], "O64": [5.11, 7.03, 7.1], "O67": [3.03, 9.45, 4.66], "O69": [6.54, 5.68, 9.55], "O72": [6.49, -0.02, 8.34], "O73": [6.06, 4.52, 6.78], "O77": [5.39, 6.36, 12.03], "O78": [8.61, 10.38, 6.48], "O79": [2.8, 0.78, 7.53], "O81": [7.71, 7.0, 2.65], "O86": [10.24, 7.67, 6.16], "O87": [6.93, 4.6, 1.3], "O97": [8.36, 3.16, 3.05], "O100": [7.44, 8.21, 7.97], "O102": [8.56, 7.25, 10.47], "O104": [0.59, 4.86, 6.18], "O105": [5.31, 2.17, 7.31], "O106": [2.18, 3.29, 8.12], "O108": [4.54, 4.32, 8.69], "O111": [7.77, 6.27, 5.77]}}]}